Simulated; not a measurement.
{"material": "P4/mmm TiAlN₂(001) [rock salt (100)] on Im-3m Mo(100)", "family": "joints between two conductors", "design": {"substrate": "Mo", "film": "TiAlN2", "fit": 1}, "method": "One abrupt interface between two stoichiometric slabs in vacuum, at 0 K, with the film strained to the substrate. Indices are on the axes of each space group's standard setting. Each crystal was relaxed beforehand in r²SCAN+rVV10 in VASP. The learned potential PET-MAD ranked its faces and endings, and with D3 chose the arrangement, and but for magnetic metals and some other magnets set the film's thinning and inner displacements and each slab's far face, which DFT holds as they are. r²SCAN+rVV10 in our DFT code (PAW, 480 eV, dipole correction) relaxed up to 6 Å on each side of the interface, and the same atoms of each slab alone, for up to three pairs of endings. The values are those of the pair with the highest work of separation less the cost of its two cuts, which is the potential's less what the bare slabs gain in DFT.", "check_against_measurements": {"summary": "The works were compared with published values for 30 pairs. The 6 pairs of solid elements, whose values rest on estimated surface energies, were 0.27 J/m² off (root mean square), but the 24 of a metal on a carbide, nitride or boride, mostly measured as liquid drops and then raised by 28% (the median by which the solid metals' calculated surface energies exceed their liquids' measured surface tensions), were 1.3 J/m² too high on average, and their differences hardly beat predicting none (1.15 against 1.26 J/m²). The work functions of 41 faces, nearly all of elements, were 0.31 eV off, and 0.11 eV too low on average. Works between other compounds, and the distance, are unchecked. About a fifth of the library was added after this comparison: most of its magnets, ordered alloys and semimetals, every crystal of over 24 atoms, and those with Pr, Nd or a noble gas.", "properties": {"work of separation": {"bar": "missed, with an error in a change of 1.18 J/m², against a bar of 0.45 and 1.44 for predicting no change", "least_change_taken_as_resolved": "1.45 J/m²"}, "contact potential": {"bar": "missed, with an error in a change of 0.41 eV, against a bar of 0.30 and 0.82 for predicting no change", "least_change_taken_as_resolved": "0.45 eV"}}}, "warnings": ["Under this face, TiAlN₂'s ordered cell has planes with unlike shares of Al and Ti, where a random alloy's are alike. So its bare levels and the values belong to this ordering and ending, and needn't be the alloy's.", "TiAlN₂ is a small ordered cell, which stands for a crystal whose mixed atoms are usually disordered.", "Nothing tests how far the two crystals would react in time, or whether this interface could be grown. Other faces, endings or oxygen contents can give very different values."], "substrate": {"formula": "Mo", "space_group": "Im-3m", "lattice_lengths_A": [3.149, 3.149, 3.149], "face": "(100)", "cells_in_the_ending": 1, "outer_planes_before_relaxing": "Mo, Mo at 1.6 Å", "bare_work_function_eV": 4.05}, "film": {"formula": "TiAlN2", "space_group": "P4/mmm", "lattice_lengths_A": [2.923, 2.923, 4.207], "face": "(001)", "cells_in_the_ending": 1, "outer_planes_before_relaxing": "TiN, AlN at 2.1 Å", "on_the_relaxed_bare_face": "each element's outermost atom lies at a depth of 0.0 Å for N, 0.1 Å for Ti and 2.2 Å for Al", "note": "The lattice lengths are the unstrained crystal's, and the bare levels the strained film's.", "bare_work_function_eV": 1.77}, "fit": "5 cells of TiAlN₂(001) on 4 of Mo(100), with [2-10] along [001], in 39.7 Å² and 92 atoms; the film is strained by −3.7% and −3.7% in the plane and +3.4% along its normal", "values": {"work_of_separation_J_per_m2": 3.92, "shortest_distance_across_A": 2.33, "contact_potential_eV": -2.28}, "standard_errors": {}, "definitions": {"work_of_separation_J_per_m2": "The energy to part the interface into two relaxed slabs, with the film still strained.", "shortest_distance_across_A": "The shortest distance between an atom of the substrate and one of the film.", "contact_potential_eV": "The film's work function less the substrate's, on the bare faces that join."}, "search": ["the learned potential PET-MAD, with D3's dispersion, relaxed 32 placings of 2 pairs of endings, and has a work of separation of 3.68 J/m² for this one", "TiAlN₂ ends, before relaxing and in one cell of its face, in TiN, AlN at 2.1 Å", "TiAlN₂'s indices are on its ordered cell's axes, and its (001) is the (100) face of its parent rock salt"], "other_endings": ["in the same DFT with TiAlN₂ ending in AlN, TiN at 2.1 Å, which ranks 1.36 J/m² behind: contact potential −1.74 eV and work of separation 2.59 J/m², with a bare work function of 2.30 eV for TiAlN₂ and N–Mo nearest across (its joined cell's furthest atom, of Al, moved 0.52 Å)"], "bonding": "shortest distance across 2.33 Å (N–Mo, the film's atom first); contacts within 1.17 times their covalent radii and 0.7 Å of both atoms' shortest: N–Mo 10.1 per nm² at 2.33 Å, Ti–Mo 32.8 per nm² at 2.56–3.37 Å", "structure": {"cell_A": [[6.298, 0.0, 0.0], [0.0, 6.298, 0.0], [0.0, 0.0, 38.4]], "symbols": "Mo Mo Mo Mo Mo Mo Mo Mo Mo Mo Mo Mo Mo Mo Mo Mo Mo Mo Mo Mo Mo Mo Mo Mo Mo Mo Mo Mo Mo Mo Mo Mo Al N Ti N Al N Ti N Al N Ti N Al N Ti N Al N Ti N Al N Ti N Al N Ti N Al N Ti N Al N Ti N Al N Ti N Al N Ti N Al N Ti N Al N Ti N Al N Ti N Al N Ti N", "substrate_atoms": 32, "positions_from_the_learned_potential_A": [[1.58, 1.58, 7.23], [0.0, 0.0, 8.58], [1.58, 1.58, 10.24], [0.0, 0.0, 11.78], [1.57, 1.58, 13.4], [0.0, 6.3, 14.92], [1.57, 1.58, 16.6], [0.37, 5.98, 18.13], [1.58, 4.73, 7.23], [0.0, 3.15, 8.58], [1.58, 4.72, 10.24], [0.0, 3.15, 11.78], [1.57, 4.72, 13.34], [6.29, 3.15, 14.92], [1.57, 4.73, 16.39], [5.97, 2.78, 18.13], [4.73, 1.58, 7.23], [3.15, 0.0, 8.58], [4.73, 1.58, 10.24], [3.15, 0.0, 11.78], [4.72, 1.58, 13.34], [3.15, 0.01, 14.92], [4.72, 1.58, 16.39], [3.46, 0.37, 18.13], [4.73, 4.73, 7.23], [3.15, 3.15, 8.58], [4.73, 4.72, 10.24], [3.15, 3.15, 11.78], [4.72, 4.73, 13.4], [3.14, 3.16, 14.92], [4.72, 4.73, 16.63], [2.77, 3.48, 18.13], [0.94, 5.99, 31.08], [0.31, 4.1, 31.17], [0.31, 4.1, 28.94], [0.94, 5.98, 28.94], [0.94, 5.99, 26.8], [0.31, 4.1, 26.8], [0.32, 4.09, 24.64], [0.94, 5.99, 24.7], [0.94, 6.0, 22.4], [0.34, 4.09, 22.53], [0.3, 4.13, 20.25], [0.93, 6.0, 20.39], [2.2, 3.47, 31.08], [1.57, 1.58, 31.17], [1.57, 1.58, 28.94], [2.2, 3.47, 28.94], [2.2, 3.47, 26.8], [1.57, 1.58, 26.8], [1.57, 1.58, 24.63], [2.21, 3.47, 24.7], [2.21, 3.45, 22.4], [1.57, 1.58, 22.53], [1.57, 1.58, 19.93], [2.21, 3.45, 20.39], [4.72, 4.73, 31.08], [4.09, 2.84, 31.17], [4.09, 2.84, 28.94], [4.72, 4.73, 28.94], [4.72, 4.73, 26.8], [4.09, 2.84, 26.8], [4.09, 2.83, 24.64], [4.72, 4.73, 24.65], [4.72, 4.73, 22.53], [4.08, 2.8, 22.53], [4.12, 2.85, 20.25], [4.72, 4.72, 20.69], [5.98, 2.21, 31.08], [5.35, 0.32, 31.17], [5.35, 0.32, 28.94], [5.98, 2.21, 28.94], [5.98, 2.21, 26.8], [5.35, 0.32, 26.8], [5.35, 0.33, 24.64], [5.98, 2.21, 24.7], [6.0, 2.21, 22.4], [5.36, 0.35, 22.53], [5.32, 0.3, 20.25], [6.0, 2.21, 20.39], [3.46, 0.95, 31.08], [2.83, 5.36, 31.17], [2.83, 5.36, 28.94], [3.46, 0.95, 28.94], [3.46, 0.95, 26.8], [2.83, 5.36, 26.8], [2.82, 5.36, 24.64], [3.46, 0.94, 24.7], [3.44, 0.94, 22.4], [2.8, 5.36, 22.53], [2.84, 5.32, 20.25], [3.44, 0.94, 20.39]], "relaxed_positions_A": [[1.58, 1.58, 7.23], [0.0, 0.0, 8.58], [1.58, 1.58, 10.24], [0.0, 0.0, 11.78], [1.57, 1.58, 13.38], [0.01, 6.29, 14.92], [1.57, 1.58, 16.57], [0.37, 5.97, 18.14], [1.58, 4.73, 7.23], [0.0, 3.15, 8.58], [1.58, 4.72, 10.24], [0.0, 3.15, 11.78], [1.57, 4.72, 13.35], [6.29, 3.14, 14.92], [1.57, 4.72, 16.39], [5.97, 2.78, 18.14], [4.73, 1.58, 7.23], [3.15, 0.0, 8.58], [4.73, 1.58, 10.24], [3.15, 0.0, 11.78], [4.72, 1.58, 13.35], [3.16, 0.01, 14.92], [4.72, 1.58, 16.39], [3.47, 0.37, 18.14], [4.73, 4.73, 7.23], [3.15, 3.15, 8.58], [4.73, 4.72, 10.24], [3.15, 3.15, 11.78], [4.72, 4.72, 13.37], [3.14, 3.16, 14.92], [4.72, 4.72, 16.58], [2.78, 3.48, 18.14], [0.94, 5.99, 31.18], [0.31, 4.09, 31.26], [0.31, 4.09, 29.04], [0.94, 5.98, 29.04], [0.94, 5.98, 26.89], [0.31, 4.1, 26.89], [0.32, 4.09, 24.7], [0.94, 5.99, 24.77], [0.94, 6.0, 22.43], [0.34, 4.09, 22.57], [0.3, 4.13, 20.22], [0.93, 6.0, 20.4], [2.2, 3.47, 31.18], [1.57, 1.58, 31.26], [1.57, 1.58, 29.04], [2.2, 3.46, 29.04], [2.2, 3.47, 26.89], [1.57, 1.58, 26.89], [1.57, 1.58, 24.7], [2.21, 3.46, 24.77], [2.21, 3.45, 22.43], [1.57, 1.58, 22.56], [1.57, 1.58, 19.94], [2.21, 3.45, 20.4], [4.72, 4.73, 31.18], [4.09, 2.84, 31.26], [4.09, 2.83, 29.04], [4.72, 4.72, 29.04], [4.72, 4.73, 26.89], [4.09, 2.84, 26.89], [4.09, 2.82, 24.7], [4.72, 4.72, 24.7], [4.72, 4.73, 22.55], [4.09, 2.81, 22.57], [4.12, 2.85, 20.22], [4.72, 4.72, 20.69], [5.98, 2.21, 31.18], [5.35, 0.32, 31.26], [5.35, 0.32, 29.04], [5.98, 2.2, 29.04], [5.98, 2.21, 26.89], [5.35, 0.32, 26.89], [5.36, 0.33, 24.7], [5.98, 2.21, 24.77], [6.0, 2.21, 22.43], [5.36, 0.35, 22.57], [5.32, 0.3, 20.22], [6.0, 2.22, 20.4], [3.46, 0.95, 31.18], [2.83, 5.35, 31.26], [2.83, 5.35, 29.04], [3.46, 0.95, 29.04], [3.46, 0.95, 26.89], [2.83, 5.35, 26.89], [2.82, 5.36, 24.7], [3.46, 0.94, 24.77], [3.45, 0.94, 22.43], [2.8, 5.36, 22.57], [2.85, 5.32, 20.22], [3.44, 0.94, 20.4]], "largest_force_eV_per_A": 0.078}, "run_times": ["structure search with the learned potential PET-MAD and D3 (92 atoms): 129 s on 16 vCPUs (Intel Xeon).", "r²SCAN+rVV10 relaxation of a slab in our DFT code, 4 runs (32 to 92 atoms): 57 to 301 s each on 16 vCPUs (AMD EPYC).", "r²SCAN+rVV10 single point of a slab in our DFT code, 4 runs (32 to 92 atoms): 34 to 305 s each on 16 vCPUs (AMD EPYC, Intel Xeon).", "r²SCAN+rVV10 relaxation of a slab in our DFT code (60 atoms): 115 s on 16 vCPUs (AMD EPYC).", "r²SCAN+rVV10 single point of a slab in our DFT code (60 atoms): 94 s on 16 vCPUs (AMD EPYC)."]}